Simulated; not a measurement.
{"formula": "La3RhAl", "space_group": "C2/m", "property": "relaxed structure and formation energy", "method": {"name": "r²SCAN", "program": "dft", "known_error": "On alloys and other crystals with few anions or none in our tests, it missed measured formation enthalpies by 0.05 eV per atom and volumes by 1.5% on average. Its competing phases and elements may have used any of our builds. Put on one zero, their energies agreed within 0.13 meV per atom in nine of ten, but about one magnetic run in fifty ended in another state."}, "notes": ["A learned potential took the relaxation's first steps, and DFT finished it. No distortion of lower symmetry was looked for, except any that an order of spins or orbitals brings, so the crystal may be unstable against one.", "The hull is built from a list of measured and predicted phases of these elements, in the same method. Most of those were relaxed by a learned potential and then loosely by DFT, which in a few left the potential's cell as it was.", "In our tests the cohesive energies of 22 transition metals missed by 0.4 eV per atom on average, and a compound carries its elements' errors in proportion.", "The states at the Fermi level are averaged over about 0.1 eV.", "A label such as La1 counts that element's sites, in the structure's order.", "The formation energy is relative to double hcp La, fcc Rh and fcc Al.", "Our list of phases has no other structure of this formula, so none was compared."], "structure": {"cell": {"a": 11.761, "b": 5.516, "c": 9.553, "beta": 111.39}, "sites": [["La", "4i", 0.1248, 0, 0.4189], ["La", "4i", 0.3502, 0, 0.8633], ["La", "4i", 0.3726, 0, 0.2337], ["Rh", "4i", 0.3943, 0, 0.5585], ["Al", "4i", 0.0865, 0, 0.941]], "relaxed_in": "r²SCAN", "before_relaxation": {"source": "a calculated one from the Alexandria database", "space_group": "C2/m", "cell": {"a": 11.828, "b": 5.555, "c": 9.444, "beta": 111.51}, "sites": [["La", "4i", 0.1226, 0, 0.4143], ["La", "4i", 0.3489, 0, 0.8591], ["La", "4i", 0.3722, 0, 0.2302], ["Rh", "4i", 0.3911, 0, 0.5551], ["Al", "4i", 0.09, 0, 0.9453]]}}, "values": {"formation_energy_eV_per_atom": -0.491, "energy_above_hull_meV_per_atom": 69, "cohesive_energy_eV_per_atom": 4.66, "band_gap_eV": 0.0, "states_at_fermi_level_per_eV_per_atom": 0.77, "unenhanced_sommerfeld_coefficient_mJ_per_K2_per_mol_of_atoms": 1.82, "density_g_per_cm3": 6.29, "volume_Å3_per_atom": 28.85, "magnetic_order": "none", "dimensions_of_bonding": 3, "is_polar": false, "nearest_neighbours_Å": {"Al–Al": 2.66, "La–Rh": 2.74}, "neighbours": {"La1": "3 Rh (2 at 2.78 and 1 at 2.96 Å), 1 Al at 3.43 Å and 8 La at 3.79 to 3.96 Å", "La2": "1 Rh at 3.14 Å, 5 Al (2 at 3.26, 1 at 3.44 and 2 at 3.79 Å) and 7 La at 3.45 to 3.94 Å", "La3": "2 Rh at 2.74 and 3.02 Å (64° apart), 3 Al (2 at 3.35 and 1 at 3.50 Å) and 7 La at 3.45 to 3.96 Å", "Rh": "6 La at 2.74 to 3.14 Å and 1 Rh at 3.07 Å", "Al": "1 Al at 2.66 Å and 9 La at 3.26 to 3.79 Å"}, "lowest_mixture_of_other_formulas": [{"formula": "La7Rh3", "space_group": "P6_3mc", "share_of_atoms": 0.5, "formation_energy_eV_per_atom": -0.572, "structure_is_from": "the Materials Project"}, {"formula": "LaAl", "space_group": "Cmcm", "share_of_atoms": 0.333, "formation_energy_eV_per_atom": -0.466, "structure_is_from": "the Materials Project"}, {"formula": "La5Rh3Al2", "space_group": "I2_13", "share_of_atoms": 0.167, "formation_energy_eV_per_atom": -0.717, "structure_is_by_analogy": true}], "energy_above_that_mixture_meV_per_atom": 69}, "notes_on_the_results": {"notes": ["No lower state came from starting with parallel or opposed spins."]}, "run_times": {"relaxation_and_ground_state": ["The learned potential PET-MAD, first guess at the structure, which DFT may not use (10 atoms): 17 s on 4 vCPUs (AMD EPYC).", "r²SCAN single point, 2 runs (10 atoms): 15 s (120 k-points, light settings) and 25 s (30 k-points, spin-polarised) on 4 vCPUs (AMD EPYC).", "r²SCAN single point, 11 runs (10 atoms): from 12 s to 20 s (both of those: 120 k-points, spin-polarised, light settings) on 16 vCPUs (AMD EPYC), summing to 2.9 min.", "r²SCAN relaxation (10 atoms, 144 k-points, 7 steps): 18 s on 16 vCPUs (AMD EPYC).", "r²SCAN single point with band energies (10 atoms, 192 k-points, bands at 219 k-points): 30 s on 16 vCPUs (AMD EPYC).", "Together these used 63 vCPU-minutes."]}}